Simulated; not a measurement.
{"material": "Co(0001) on S-ended Ti₂SC(0001) (211 MAX structure)", "family": "metal films on conducting carbides and nitrides", "design": {"metal": "Co(0001)", "substrate": "Ti2SC(0001):S"}, "interface": "Co(0001) on S-ended Ti₂SC(0001) (211 MAX structure)", "metal_structure": "hcp", "model": "A clean film on a clean face, at 0 K. It is strained to a common cell with at least six of its atoms to a layer, and never to a smaller one or a multiple of that, even where the two lattices match, so it usually meets the face at many different sites. The work of adhesion is the work to part them, or twice the metal's surface energy if that is less. The contact angle follows from it by the Young–Dupré equation.", "method": "r²SCAN+rVV10 with PAW at 450 eV, in the DFT code. The learned potential PET-MAD searched for the face's reconstruction and the film's placing, and DFT relaxed the lowest that it found, with the ceramic's lower half held and the film's outer layers rigid. There is no dipole correction. Each material's crystal and surface energy, and an insulator's band edges, were calculated once beforehand, and aren't among this design's timed runs.", "check_against_measurements": {"summary": "The work of adhesion was compared with published wetting, mostly read at second hand (Samsonov 1980, Xiao 1996, Nicholas 1998, Frage 2002, and others). Nearly all is of liquid drops, whose works were divided by 0.78, the median ratio of the liquids' measured tensions to the calculated surface energies. Only six pairs on these crystals were scored, too few for a verdict. Changes between Ag, Cu, Co and Ni on TiN were 0.89 J/m² off, against 1.68 for predicting none. The one change of substrate was 2.7 J/m² off, against a single doubtful angle for Co on ZrN, so the least change is supported only for a change of metal. On TiN and TiC, Ag, Cu, Co and Sn came out 0.5 to 1.2 J/m² too high. Pairs that reacted in the laboratory or were disputed were left out, though some are allowed here, such as Co on TiC. The angle was not scored, and the height is unchecked. Those six are all on the rock salt structure. Two that were found later, Cu on Mo₂C and Ag on Ti₂SnC, were missed by 0.1 and 0.2 J/m². The second was calculated to wet fully, so its value is just twice silver's surface energy. The other structures are unchecked, as are films of Sb, Bi and compounds.", "properties": {"work of adhesion": {"bar": "missed, with an error in a change of 1.30 J/m² where at most 0.45 was allowed, on 4 independent changes where 8 were needed", "least_change_taken_as_resolved": "1.5 J/m²"}}}, "warnings": ["This face's ending names its highest atoms, or an ionic crystal's highest cation, which needn't make up its whole outer plane.", "The pair was screened for reactions by a potential with no spin, which can miss this metal's."], "caution": "Some of these results are doubtful; see the notes after them.", "work_of_adhesion_J_per_m2": 2.41, "work_to_part_J_per_m2": 2.41, "work_to_part_before_sides_relax_J_per_m2": 2.77, "work_to_part_by_PET_MAD_J_per_m2": 2.24, "given_back_as_sides_relax_J_per_m2": {"film": 0.17, "ceramic": 0.19}, "contact_angle_degrees": 93, "metal_surface_energy_J_per_m2": 2.55, "ceramic_surface_energy_mean_of_both_faces_J_per_m2": 2.76, "first_layer_above_highest_ceramic_atom_angstrom": 2.0, "first_layer_to_nearest_ceramic_atom": {"Co–S": {"least_angstrom": 2.2, "mean_angstrom": 2.38, "film_atoms": 12, "film_atoms_near_the_least": 11, "near_means_within_angstrom": 0.35}, "Co–Ti": {"least_angstrom": 3.18, "mean_angstrom": 3.84, "film_atoms": 12, "film_atoms_near_the_least": 1, "near_means_within_angstrom": 0.35}, "Co–C": {"least_angstrom": 4.7, "mean_angstrom": 4.95, "film_atoms": 12, "film_atoms_near_the_least": 8, "near_means_within_angstrom": 0.35}}, "in_the_top_angstrom_of_a_cell_of_the_bare_face": "1 S", "area_angstrom2": 61.9, "film_principal_strains": [-0.0097, -0.0097], "angle_as_laid_between_film_shortest_in_plane_bond_and_face_shortest_repeat_degrees": 10.9, "k_mesh": [4, 4, 1], "crystals": ["Ti₂SC is indexed in P63/mmc, with a = 3.195 Å, c = 11.201 Å, as DFT relaxed it. It started from the Crystallography Open Database's entry 9008971, which PET-MAD relaxed first."], "structure_relaxed_by_PET_MAD": {"cell_angstrom": [[-1.598, 8.302, 0.0], [-7.989, 2.767, 0.0], [0.0, 0.0, 28.285]], "elements": ["S", "S", "S", "S", "S", "S", "S", "Ti", "Ti", "Ti", "Ti", "Ti", "Ti", "Ti", "C", "C", "C", "C", "C", "C", "C", "Ti", "Ti", "Ti", "Ti", "Ti", "Ti", "Ti", "S", "S", "S", "S", "S", "S", "S", "Ti", "Ti", "Ti", "Ti", "Ti", "Ti", "Ti", "C", "C", "C", "C", "C", "C", "C", "Ti", "Ti", "Ti", "Ti", "Ti", "Ti", "Ti", "Co", "Co", "Co", "Co", "Co", "Co", "Co", "Co", "Co", "Co", "Co", "Co", "Co", "Co", "Co", "Co", "Co", "Co", "Co", "Co", "Co", "Co", "Co", "Co", "Co", "Co", "Co", "Co", "Co", "Co", "Co", "Co", "Co", "Co", "Co", "Co", "Co", "Co", "Co", "Co", "Co", "Co", "Co", "Co", "Co", "Co", "Co", "Co"], "positions_angstrom": [[-1.599, 4.614, 14.85], [-6.435, 7.354, 15.003], [-8.011, 4.576, 15.045], [-4.82, 4.65, 15.044], [-7.948, 10.151, 15.047], [-3.201, 1.898, 15.002], [-3.151, 7.357, 15.0], [-3.193, 3.697, 13.336], [-7.994, 6.459, 13.337], [-1.599, 0.909, 13.37], [-6.39, 3.693, 13.367], [-1.595, 6.454, 13.336], [-6.374, 9.233, 13.37], [-4.804, 6.47, 13.37], [-7.974, 8.302, 12.171], [-4.792, 8.303, 12.196], [-6.384, 5.529, 12.183], [-3.2, 5.548, 12.171], [-4.801, 2.767, 12.183], [-1.604, 2.757, 12.171], [-1.594, 8.312, 12.183], [-1.597, 4.614, 11.053], [-6.385, 7.378, 11.07], [-7.988, 4.613, 11.07], [-4.793, 4.616, 11.069], [-7.986, 10.149, 11.07], [-3.2, 1.845, 11.069], [-3.194, 7.388, 11.069], [-3.195, 3.69, 9.363], [-7.989, 6.457, 9.363], [-1.598, 0.922, 9.363], [-6.391, 3.69, 9.363], [-1.598, 6.457, 9.363], [-6.391, 9.224, 9.363], [-4.793, 6.457, 9.363], [-1.598, 4.612, 7.686], [-6.391, 7.38, 7.686], [-7.988, 4.612, 7.686], [-4.793, 4.612, 7.686], [-7.988, 10.147, 7.686], [-3.195, 1.845, 7.686], [-3.195, 7.38, 7.686], [-7.989, 8.302, 6.503], [-4.793, 8.302, 6.503], [-6.391, 5.535, 6.503], [-3.195, 5.535, 6.503], [-4.793, 2.768, 6.503], [-1.598, 2.768, 6.503], [-0.0, 0.0, 6.503], [-3.196, 3.69, 5.5], [-7.989, 6.458, 5.5], [-1.598, 0.923, 5.5], [-6.391, 3.69, 5.5], [-1.598, 6.458, 5.5], [-6.391, 9.225, 5.5], [-4.794, 6.458, 5.5], [-9.593, 7.385, 16.944], [-11.18, 9.251, 16.971], [-13.576, 8.789, 16.764], [-10.413, 11.533, 16.772], [-12.79, 11.076, 16.989], [-15.173, 10.594, 16.971], [-12.013, 13.381, 16.969], [-14.373, 12.902, 16.766], [-8.786, 9.668, 16.967], [-13.571, 15.246, 16.966], [-15.984, 14.765, 16.31], [-9.618, 13.846, 16.965], [-8.529, 8.307, 18.865], [-10.122, 10.177, 18.844], [-12.543, 9.674, 18.846], [-9.311, 12.429, 18.792], [-11.699, 11.988, 18.846], [-14.125, 11.561, 18.846], [-10.925, 14.304, 18.864], [-13.346, 13.833, 18.843], [-15.699, 13.41, 18.79], [-10.924, 7.846, 18.865], [-14.953, 15.688, 18.791], [-14.9, 9.213, 18.843], [-9.593, 7.385, 20.781], [-11.191, 9.23, 20.781], [-13.587, 8.769, 20.781], [-10.392, 11.536, 20.781], [-12.788, 11.075, 20.781], [-15.185, 10.614, 20.781], [-11.99, 13.381, 20.781], [-14.386, 12.92, 20.781], [-8.794, 9.691, 20.781], [-13.587, 15.226, 20.781], [-15.984, 14.765, 20.781], [-9.593, 13.842, 20.781], [-8.528, 8.308, 22.785], [-10.126, 10.153, 22.785], [-12.522, 9.692, 22.785], [-9.327, 12.459, 22.785], [-11.723, 11.998, 22.785], [-14.12, 11.536, 22.785], [-10.924, 14.304, 22.785], [-13.321, 13.842, 22.785], [-15.718, 13.381, 22.785], [-10.924, 7.847, 22.785], [-14.919, 15.687, 22.785], [-14.919, 9.23, 22.785]]}, "structure_relaxed_by_DFT": {"cell_angstrom": [[-1.598, 8.302, 0.0], [-7.989, 2.767, 0.0], [0.0, 0.0, 28.285]], "elements": ["S", "S", "S", "S", "S", "S", "S", "Ti", "Ti", "Ti", "Ti", "Ti", "Ti", "Ti", "C", "C", "C", "C", "C", "C", "C", "Ti", "Ti", "Ti", "Ti", "Ti", "Ti", "Ti", "S", "S", "S", "S", "S", "S", "S", "Ti", "Ti", "Ti", "Ti", "Ti", "Ti", "Ti", "C", "C", "C", "C", "C", "C", "C", "Ti", "Ti", "Ti", "Ti", "Ti", "Ti", "Ti", "Co", "Co", "Co", "Co", "Co", "Co", "Co", "Co", "Co", "Co", "Co", "Co", "Co", "Co", "Co", "Co", "Co", "Co", "Co", "Co", "Co", "Co", "Co", "Co", "Co", "Co", "Co", "Co", "Co", "Co", "Co", "Co", "Co", "Co", "Co", "Co", "Co", "Co", "Co", "Co", "Co", "Co", "Co", "Co", "Co", "Co", "Co", "Co"], "positions_angstrom": [[-1.597, 4.613, 14.834], [-6.425, 7.376, 14.935], [-7.998, 4.594, 14.949], [-4.804, 4.631, 14.949], [-7.967, 10.15, 14.949], [-3.182, 1.878, 14.935], [-3.174, 7.353, 14.934], [-3.192, 3.698, 13.315], [-7.997, 6.457, 13.315], [-1.598, 0.9, 13.332], [-6.391, 3.69, 13.319], [-1.593, 6.451, 13.315], [-6.372, 9.237, 13.332], [-4.813, 6.469, 13.331], [-7.979, 8.303, 12.165], [-4.793, 8.303, 12.174], [-6.389, 5.532, 12.171], [-3.2, 5.544, 12.165], [-4.797, 2.768, 12.17], [-1.602, 2.76, 12.165], [-1.596, 8.306, 12.17], [-1.597, 4.613, 11.063], [-6.391, 7.378, 11.069], [-7.989, 4.614, 11.066], [-4.792, 4.614, 11.066], [-7.988, 10.146, 11.066], [-3.197, 1.846, 11.069], [-3.194, 7.381, 11.069], [-3.195, 3.69, 9.363], [-7.989, 6.457, 9.363], [-1.598, 0.922, 9.363], [-6.391, 3.69, 9.363], [-1.598, 6.457, 9.363], [-6.391, 9.224, 9.363], [-4.793, 6.457, 9.363], [-1.598, 4.612, 7.686], [-6.391, 7.38, 7.686], [-7.988, 4.612, 7.686], [-4.793, 4.612, 7.686], [-7.988, 10.147, 7.686], [-3.195, 1.845, 7.686], [-3.195, 7.38, 7.686], [-7.989, 8.302, 6.503], [-4.793, 8.302, 6.503], [-6.391, 5.535, 6.503], [-3.195, 5.535, 6.503], [-4.793, 2.768, 6.503], [-1.598, 2.768, 6.503], [0.0, 0.0, 6.503], [-3.196, 3.69, 5.5], [-7.989, 6.458, 5.5], [-1.598, 0.923, 5.5], [-6.391, 3.69, 5.5], [-1.598, 6.458, 5.5], [-6.391, 9.225, 5.5], [-4.794, 6.458, 5.5], [-9.587, 7.386, 17.032], [-11.165, 9.257, 17.04], [-13.572, 8.806, 16.856], [-10.42, 11.526, 16.857], [-12.782, 11.076, 17.071], [-15.166, 10.586, 17.04], [-12.015, 13.386, 17.04], [-14.352, 12.896, 16.857], [-8.76, 9.682, 17.027], [-13.586, 15.257, 17.028], [-15.977, 14.765, 16.497], [-9.61, 13.825, 17.026], [-8.524, 8.316, 18.963], [-10.12, 10.157, 18.94], [-12.538, 9.67, 18.942], [-9.298, 12.433, 18.862], [-11.686, 11.99, 18.942], [-14.123, 11.568, 18.942], [-10.91, 14.303, 18.964], [-13.317, 13.841, 18.94], [-15.7, 13.416, 18.862], [-10.924, 7.842, 18.964], [-14.947, 15.682, 18.862], [-14.909, 9.23, 18.939], [-9.588, 7.386, 20.995], [-11.186, 9.231, 20.995], [-13.582, 8.77, 20.995], [-10.387, 11.537, 20.995], [-12.783, 11.076, 20.995], [-15.18, 10.615, 20.995], [-11.984, 13.382, 20.995], [-14.381, 12.921, 20.995], [-8.789, 9.692, 20.995], [-13.582, 15.227, 20.995], [-15.979, 14.766, 20.995], [-9.588, 13.843, 20.995], [-8.523, 8.308, 22.999], [-10.12, 10.153, 22.999], [-12.517, 9.692, 22.999], [-9.322, 12.46, 22.999], [-11.718, 11.998, 22.999], [-14.115, 11.537, 22.999], [-10.919, 14.304, 22.999], [-13.316, 13.843, 22.999], [-15.712, 13.382, 22.999], [-10.919, 7.847, 22.999], [-14.914, 15.688, 22.999], [-14.914, 9.231, 22.999]]}, "notes_on_the_results": {"warnings": ["Some of the ceramic's atoms have moments in the joined cell, so its bare slab was relaxed with spin too, from those moments. That lowered it by 0.30 J/m², with moments that ended at up to 0.38 μB. The work to part allows for this, though only roughly, since the two cells' moments needn't be arranged alike. The ceramic's surface energy doesn't."]}, "run_times": ["search of a film's placings with PET-MAD (104 atoms): 162 s on 16 vCPUs (AMD EPYC).", "r²SCAN+rVV10 relaxation of a slab (104 atoms): 716 s on 60 vCPUs (AMD EPYC).", "r²SCAN+rVV10 relaxation of a slab, 5 runs (48 to 56 atoms): 22 to 1,558 s each on 16 vCPUs (AMD EPYC, Intel Xeon)."]}